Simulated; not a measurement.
{"formula": "Ag6ZnGa8", "space_group": "R-3", "property": "plasma frequency and Fermi velocity", "method": {"name": "r²SCAN", "program": "The DFT code and BoltzTraP2 26.3.1", "known_error": "In our tests on 28 metals, its plasma frequencies missed the measured ones by 13% in the median and were mostly too high, most of all in the magnets Fe and FeSn, at 1.7 and 2.6 times the measured."}, "notes": ["BoltzTraP2 interpolated the bands from 1150 irreducible k-points. The sums over the Fermi surface are at 300 K, without spin–orbit coupling. The plasma frequency is Drude's, unscreened. All electrons are taken to have one mean free path λ, which isn't calculated. Correlations that make electrons heavier are left out."], "structure": {"cell": {"a": 7.757, "c": 15.738}, "sites": [["Ag", "18f", 0.0165, 0.3055, 0.7049], ["Zn", "3a", 0, 0, 0], ["Ga", "6c", 0, 0, 0.4097], ["Ga", "18f", 0.0015, 0.3193, 0.2034]], "relaxed_in": "r²SCAN", "starting_structure": "a calculated one from the Alexandria database"}, "values": {"plasma_frequency_eV": 4.7, "rms_fermi_velocity_1e5_m_per_s": 7.64, "resistivity_times_mean_free_path_1e-16_ohm_m2": 17.9, "lowest_plasma_frequency_eV": 4.54, "highest_plasma_frequency_eV": 4.78, "resistivity_times_mean_free_path_along_best_axis_1e-16_ohm_m2": 17.6, "resistivity_times_mean_free_path_along_worst_axis_1e-16_ohm_m2": 18.7}, "ground_state": {"method": "r²SCAN", "program": "dft", "energy_above_hull_meV_per_atom": 104, "magnetic_order": "none"}, "notes_on_the_results": {"notes": ["The plasma frequency is 4.78 eV in the ab plane and 4.54 along c, with a root mean square of 4.70. On their own k-mesh, these sums have 0.26 states per eV and atom at the Fermi level.", "The resistivity times λ is 17.6 × 10⁻¹⁶ Ω m² in the ab plane and 18.7 along c, with a harmonic mean of 17.9."]}, "run_times": {"this_property": ["r²SCAN single point with band energies, 8 runs (15 atoms, 162 k-points): from 13 s (bands at 56 k-points) to 77 s (bands at 575 k-points) on 16 vCPUs, summing to 5.9 min.", "BoltzTraP2, band interpolation and Boltzmann transport, 4 runs (15 atoms, 5 bands): from 7 s (56 irreducible k-points) to 12 s (1,150 irreducible k-points) on 4 vCPUs (AMD EPYC), summing to 36 s.", "Together these used 96 vCPU-minutes."]}}